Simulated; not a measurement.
{"formula": "CaSiN2", "space_group": "Pbca", "property": "an insulator's quasiparticle gap, as photoemission measures it", "method": {"name": "a repeat of G₀W₀, starting from the crystal as relaxed in r²SCAN", "program": "VASP 6.6.1", "settings": {"start": "r²SCAN"}, "as_run": ["VASP couldn't repeat G₀W₀ from r²SCAN. Its runs for the basis gave no result. GW on this cell needed more memory than we give it."], "the_first_calculation_in_general": "One step of many-body perturbation theory corrects a starting functional's band edges for screened exchange and correlation. Excitons, phonons and spin–orbit coupling, which usually lower absorption edges, are left out. Started from r²SCAN it averaged 0.1 eV above 24 simple solids' measured gaps, and started from HSE06 0.3, scattering by 0.2. From r²SCAN, shallow filled d levels left gaps too narrow, by 1.4 eV in CuCl and 0.5 in ZnO, probably partly because our basis is incomplete. Our DFT code calculates the quasiparticle levels. Our own scripts extrapolate them in plane waves and k-points, interpolate the corrections onto the crystal's denser bands, and for heavy atoms may estimate spin–orbit coupling from its effect in r²SCAN.", "caveats": ["Those differ slightly, which adds to the error of any difference between the runs, and can by itself fail a check."]}, "structure": {"cell": {"a": 5.121, "b": 10.196, "c": 14.788}, "sites": [["Ca", "8c", 0.1521, 0.2257, 0.1875], ["Ca", "8c", 0.241, 0.509, 0.5651], ["Si", "8c", 0.1837, 0.23, 0.4373], ["Si", "8c", 0.2272, 0.5163, 0.812], ["N", "8c", 0.0949, 0.5232, 0.2156], ["N", "8c", 0.1486, 0.7231, 0.0354], ["N", "8c", 0.1953, 0.5732, 0.4091], ["N", "8c", 0.2234, 0.1799, 0.8382]], "relaxed_in": "r²SCAN", "starting_structure": "a measured one from the Crystallography Open Database"}, "values": {}, "notes_on_the_results": {"notes": ["VASP couldn't repeat G₀W₀ from r²SCAN. Its runs for the basis gave no result. GW on this cell needed more memory than we give it.", "On its main run's k-points VASP gives 5.02 eV and our DFT code 5.03. VASP's figure is set aside, since the two codes' PAW files differ in so small a basis."]}, "run_times": {"this_calculation": ["VASP, G₀W₀@r²SCAN quasiparticle energies with their ground state, 2 runs (64 atoms, 2 k-points): 54 min (2,100 bands, 105 eV screening cutoff) and 66 min (1,920 bands, 100 eV screening cutoff) on 60 vCPUs.", "VASP, G₀W₀@r²SCAN quasiparticle energies with their ground state, out of memory (64 atoms, 2 k-points, 165 eV screening cutoff): 1.9 min on 60 vCPUs (Intel Xeon).", "Together these used 122 vCPU-hours."]}}